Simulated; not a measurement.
{"formula": "C2H5KN3O4PS", "space_group": "P-1", "property": "vacancy", "of": {"defect": "O vacancy", "site": ["O", "2i", 0.3878, 0.7945, 0.9157], "charge": 0}, "method": {"name": "r²SCAN+rVV10 supercell, relaxed in a fixed cell", "program": "dft", "known_error": "In 25 pure metals the vacancy's energy was 0.3 eV from the measured one on average and up to 1.1 eV off, and O's in twelve oxides 0.8 eV and up to 1.9; no alloy or metallic compound was checked, and of magnetic compounds only two oxides, whose O vacancies were 0.3 and 0.9 eV too high."}, "notes": ["It is in a supercell of 102 atoms that repeats every 10.0 Å.", "In the compound the chemical potential of O is at most its element's, and wherever it is lower, the vacancy costs less by as much.", "Only the neutral defect was calculated, though in a crystal with a gap a charged one may cost less.", "An element's sites are numbered in the order in which the structure lists them.", "The remaining notes are on the crystal's structure and ground state.", "The gap in r²SCAN+rVV10 is typically 20 to 30% too narrow, by our tests."], "values": {"formation_energy_with_its_atom_put_in_its_element_eV": 3.6, "the_same_with_no_atom_moved_eV": 6.55, "element_as": "O₂ molecules", "change_of_net_moment_muB": 0.0}, "structure": {"cell": {"a": 5.978, "b": 6.793, "c": 10.458, "alpha": 87.25, "beta": 78, "gamma": 77.06}, "sites": [["K", "2i", 0.0198, 0.1759, 0.1774], ["C", "2i", 0.2878, 0.498, 0.3558], ["C", "2i", 0.3309, 0.7847, 0.4787], ["P", "2i", 0.4289, 0.2651, 0.769], ["O", "2i", 0.19, 0.355, 0.3599], ["O", "2i", 0.259, 0.8829, 0.5814], ["O", "2i", 0.3878, 0.7945, 0.9157], ["O", "2i", 0.4078, 0.8861, 0.1632], ["N", "2i", 0.2163, 0.6408, 0.4538], ["N", "2i", 0.4698, 0.5202, 0.2588], ["N", "2i", 0.4767, 0.1942, 0.6109], ["H", "2i", 0.067, 0.6329, 0.5226], ["H", "2i", 0.3845, 0.8009, 0.0094], ["H", "2i", 0.3932, 0.0842, 0.5918], ["H", "2i", 0.4568, 0.9093, 0.8811], ["H", "2i", 0.4846, 0.5895, 0.8133], ["S", "2i", 0.0966, 0.3173, 0.8498]], "relaxed_in": "r²SCAN+rVV10", "starting_structure": "a calculated one from the Materials Project"}, "ground_state": {"method": "r²SCAN+rVV10", "program": "dft", "energy_above_hull_meV_per_atom": 83, "magnetic_order": "none"}, "notes_on_the_results": {"notes": ["Of the sites that DFT relaxed, the cheapest is O3.", "Relaxing moves the nearest atoms: 2 H by 0.45 to 0.64 Å inwards. The distances that shorten by 0.4 Å or more, to under 3.6 Å, are 1 H–H from 1.53 to 0.75 Å, 1 H–K from 3.38 to 2.88 Å, 1 H–H from 2.45 to 1.98 Å and 1 H–N from 3.48 to 2.97 Å.", "The crystal's gap in r²SCAN+rVV10 is 4.24 eV, and the vacancy leaves no level deep in it, and no free electrons or holes. Its filled levels lie in the valence band or near it, so any electrons that it frees lie that low, which doesn't rule out a deep donor.", "A learned potential (PET-OMat) gave DFT its first guesses, and found no other low minimum by pushing the atoms around this vacancy. From the undistorted crystal, DFT reached the same energy. Also relaxed: O4, 0.62 eV higher (its largest move is H's 0.78 Å, its shortest new contact is H–S at 2.31 Å and its highest filled level lies about 0.8 eV above the valence band); O2, 0.76 eV higher (its largest move is N's 0.16 Å and its highest filled level lies about 0.4 eV above the valence band). A further site was relaxed only with that potential, which puts O1 higher, though it can misrank them."]}, "run_times": {"this_property": ["The learned potential PET-OMat, relaxations of a supercell with a vacancy (101 atoms, 4 defect positions): 5.8 min on 16 vCPUs (AMD EPYC).", "r²SCAN+rVV10 relaxation in a fixed cell, 6 runs (8 k-points): from 38 s (101 atoms, 9 steps) to 88 s (101 atoms, 8 steps) on 16 vCPUs, summing to 5.3 min.", "r²SCAN+rVV10 single point, 16 runs: from 14 s (34 atoms, 54 k-points) to 1.8 min (101 atoms, 8 k-points, spin-polarised) on 16 vCPUs, summing to 9.7 min.", "Together these used 5.5 vCPU-hours.", "Its runs, timed or not, include those on the perfect crystal, but not any shared ones behind its element's energy."]}}